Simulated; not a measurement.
{"material": "amorphous Ge₀.₇Si₀.₃O₂ on Ge₇Sn", "family": "amorphous insulators on silicon, germanium and other cubic channels", "design": {"channel": "Ge7Sn", "host": "Ge", "guest": "Si", "share": 0.3, "nitrogen": 0}, "what": "one periodic stack of amorphous Ge₀.₇Si₀.₃O₂ and Ge₇Sn(001), with two interfaces", "formula": "Sn12Ge111O116Si15", "method": "A stack is periodic, with two abrupt interfaces on Ge₇Sn(001), and has no native oxide, interlayer, hydrogen or fixed charge. The insulator has just enough extra anions to take the electrons of the faces' cut bonds. The channel is an unstrained, ordered cell of eight atoms, and not a random alloy. The insulator was melted and quenched between the faces by the learned potential PET-MAD, with every mass set to 25 u, under restraints that keep the channel whole, its back bonds free of anions, the anions apart and the film unpolarised. Then r²SCAN relaxed it for up to about eight steps at one k-point, with the channel's inner planes held, and lined up the two sides by the potentials at their atoms. The insulator's edges are medians over 6 cells of the glass alone, which PET-MAD quenched and r²SCAN relaxed. They are from PBE0 with 1/ε∞ of exact exchange, in one snapshot of PET-MAD's zero-point and 300 K vibrations. The channel's edges are HSE06's at r²SCAN's lattice, with the valence edge raised as spin–orbit coupling raises r²SCAN's. The code is our DFT code, but for the channel's lattice and spin–orbit shift and the glass's ε∞, which are VASP's.", "check_against_measurements": {"summary": "This method failed its check, against internal photoemission from one group on 12 channels and photoemission from seven groups on silicon. Between channels, a change in the insulator's conduction edge over the channel's valence edge was 0.68 eV off (root mean square), where 0.5 was allowed and predicting no change gives 0.70. A change of insulator was 0.69 eV off for electrons, against 0.64, and 0.87 for holes, against 0.92. Without silica, both were about twice as far off as predicting no change. Against internal photoemission, the conduction edges of insulators other than silica lay 0.5 eV too low on silicon, on average, and 0.5 eV too high on germanium. Barriers for holes were 0.7 eV too high on average, and Al₂O₃'s and HfO₂'s on silicon 0.9 to 2.3 eV too high. Nine of the alloy channels weren't compared, SiGe among them. The channel's gap, which the barrier for electrons subtracts, is unchecked, as are the density, the permittivity and the bonds.", "properties": {}}, "caveats": ["The potential feels no long-range field, and it sets where the ions near the interface end up, and so the interface's dipole. Melting eight pairs again in r²SCAN moved their mean barriers by up to 0.7 eV, and the standard errors leave that out.", "A stack has a gap if r²SCAN gives it over 0.3 eV at its one k-point. The others are averaged in, and the mean is unsound if they are the majority.", "By our own rule, a cell is partly crystallised if its cations' strongest Bragg peak is over half a perfect crystal's. Glassy ones have 0.15 to 0.4 of it, and some lie between.", "The hybrid's gaps of these glasses can miss those of real films by about 2 eV either way. Silica's is 9.9 eV against a measured 8.9 (Afanas'ev and Stesmans, 2000)."], "caution": "Some of these results are doubtful; see the notes after them.", "this_stack": {"electron_barrier_ev": 2.282, "hole_barrier_ev": 5.147, "r2scan_gap_at_one_k_point_ev": 0.358}, "mean_of_all_stacks": {"electron_barrier_ev": 2.435, "hole_barrier_ev": 4.993, "percent_with_a_gap": 50.0}, "partly_crystallised": false, "strongest_bragg_peak_of_the_cations": 0.15, "mean_atom_of_the_channel_faces": {"bonds_to_insulator_anions": 2.188, "bonds_to_insulator_cations": 0.0, "bonds_along_the_face": 0.0, "share_with_under_four_bonds": 0.0}, "largest_force_left_ev_angstrom": 0.418, "quench_ps": 14.4, "structure_from_learned_potential": {"lattice_angstrom": [[11.592, 0.0, 0.0], [0.0, 11.592, 0.0], [0.0, 0.0, 35.56]], "sites_fractional": [["Ge", 0.0222, 0.0215, 0.4128], ["Ge", 0.2239, 0.2374, 0.4136], ["Ge", 0.0399, 0.517, 0.4112], ["Ge", 0.2243, 0.7399, 0.4064], ["Ge", 0.5266, 0.0108, 0.4055], ["Ge", 0.6951, 0.2427, 0.4153], ["Ge", 0.4967, 0.5691, 0.43], ["Ge", 0.7307, 0.7279, 0.4086], ["Ge", 0.1276, 0.3708, 0.3677], ["Sn", 0.3667, 0.1247, 0.3689], ["Ge", 0.1122, 0.8752, 0.3669], ["Sn", 0.3825, 0.6191, 0.3681], ["Ge", 0.5968, 0.3892, 0.3711], ["Sn", 0.8653, 0.1393, 0.3741], ["Ge", 0.6359, 0.8752, 0.3662], ["Sn", 0.8748, 0.6063, 0.3682], ["Ge", 0.9988, 0.2545, 0.3273], ["Ge", 0.2417, 0.9919, 0.3265], ["Ge", 0.9948, 0.7495, 0.3265], ["Ge", 0.247, 0.4925, 0.3264], ["Ge", 0.5008, 0.2533, 0.3271], ["Ge", 0.7547, 0.0018, 0.3269], ["Ge", 0.5069, 0.7561, 0.3265], ["Ge", 0.7379, 0.484, 0.3267], ["Ge", 0.125, 0.125, 0.2866], ["Ge", 0.375, 0.375, 0.2866], ["Ge", 0.125, 0.625, 0.2866], ["Ge", 0.375, 0.875, 0.2866], ["Ge", 0.625, 0.125, 0.2866], ["Ge", 0.875, 0.375, 0.2866], ["Ge", 0.625, 0.625, 0.2866], ["Ge", 0.875, 0.875, 0.2866], ["Ge", 0.0041, 0.9959, 0.2472], ["Ge", 0.2459, 0.2541, 0.2472], ["Ge", 0.0041, 0.4959, 0.2472], ["Ge", 0.2459, 0.7541, 0.2472], ["Ge", 0.5041, 0.9959, 0.2472], ["Ge", 0.7459, 0.2541, 0.2472], ["Ge", 0.5041, 0.4959, 0.2472], ["Ge", 0.7459, 0.7541, 0.2472], ["Ge", 0.125, 0.375, 0.2051], ["Sn", 0.375, 0.125, 0.2051], ["Ge", 0.125, 0.875, 0.2051], ["Sn", 0.375, 0.625, 0.2051], ["Ge", 0.625, 0.375, 0.2051], ["Sn", 0.875, 0.125, 0.2051], ["Ge", 0.625, 0.875, 0.2051], ["Sn", 0.875, 0.625, 0.2051], ["Ge", 0.0041, 0.2541, 0.163], ["Ge", 0.2459, 0.9959, 0.163], ["Ge", 0.0041, 0.7541, 0.163], ["Ge", 0.2459, 0.4959, 0.163], ["Ge", 0.5041, 0.2541, 0.163], ["Ge", 0.7459, 0.9959, 0.163], ["Ge", 0.5041, 0.7541, 0.163], ["Ge", 0.7459, 0.4959, 0.163], ["Ge", 0.125, 0.125, 0.1236], ["Ge", 0.375, 0.375, 0.1236], ["Ge", 0.125, 0.625, 0.1236], ["Ge", 0.375, 0.875, 0.1236], ["Ge", 0.625, 0.125, 0.1236], ["Ge", 0.875, 0.375, 0.1236], ["Ge", 0.625, 0.625, 0.1236], ["Ge", 0.875, 0.875, 0.1236], ["Ge", 0.0194, 0.9786, 0.0848], ["Ge", 0.2407, 0.2614, 0.0825], ["Ge", 0.992, 0.5083, 0.0835], ["Ge", 0.263, 0.7387, 0.0837], ["Ge", 0.4936, 0.0005, 0.0814], ["Ge", 0.7615, 0.2452, 0.0836], ["Ge", 0.511, 0.4943, 0.0869], ["Ge", 0.7406, 0.7618, 0.0836], ["Ge", 0.1234, 0.3998, 0.0427], ["Sn", 0.3641, 0.1315, 0.0377], ["Ge", 0.1619, 0.8758, 0.043], ["Sn", 0.3974, 0.5928, 0.0323], ["Ge", 0.6406, 0.3804, 0.0477], ["Sn", 0.9009, 0.1156, 0.043], ["Ge", 0.6237, 0.8884, 0.0405], ["Sn", 0.871, 0.6458, 0.0389], ["Ge", 0.0231, 0.2606, 0.0031], ["Ge", 0.2289, 0.1091, 0.979], ["Ge", 0.0392, 0.7448, 0.0021], ["Ge", 0.2168, 0.5251, 0.9922], ["Ge", 0.4873, 0.3051, 0.0098], ["Ge", 0.7382, 0.0245, 0.0013], ["Ge", 0.5588, 0.7838, 0.982], ["Ge", 0.6993, 0.5434, 0.003], ["Ge", 0.8498, 0.751, 0.6266], ["O", 0.0777, 0.9468, 0.6089], ["Si", 0.4693, 0.5964, 0.8862], ["O", 0.4469, 0.9113, 0.7415], ["O", 0.112, 0.7256, 0.6798], ["O", 0.1931, 0.666, 0.8522], ["O", 0.9471, 0.091, 0.6493], ["O", 0.4063, 0.6738, 0.9179], ["Ge", 0.9056, 0.8507, 0.4763], ["Si", 0.0822, 0.6857, 0.5227], ["O", 0.1234, 0.1264, 0.4276], ["Ge", 0.789, 0.012, 0.7856], ["Ge", 0.4843, 0.4277, 0.6565], ["Ge", 0.4511, 0.1454, 0.8281], ["Ge", 0.9955, 0.4423, 0.5005], ["O", 0.5337, 0.1063, 0.7042], ["O", 0.9845, 0.0853, 0.8411], ["Ge", 0.5289, 0.9901, 0.5848], ["Ge", 0.5304, 0.0336, 0.747], ["Si", 0.5526, 0.6754, 0.7432], ["O", 0.1138, 0.8781, 0.8273], ["O", 0.6175, 0.109, 0.593], ["Si", 0.3538, 0.8147, 0.7549], ["O", 0.4767, 0.6637, 0.8457], ["O", 0.446, 0.5727, 0.5258], ["O", 0.6092, 0.7347, 0.7063], ["O", 0.0503, 0.4916, 0.6933], ["O", 0.2408, 0.4763, 0.8048], ["Ge", 0.722, 0.6213, 0.918], ["O", 0.0881, 0.988, 0.9016], ["O", 0.9224, 0.9398, 0.778], ["O", 0.736, 0.1902, 0.5339], ["Ge", 0.7667, 0.8864, 0.5564], ["Ge", 0.3629, 0.9019, 0.4684], ["O", 0.3203, 0.2843, 0.9151], ["O", 0.3906, 0.284, 0.8328], ["O", 0.4326, 0.4319, 0.703], ["O", 0.3263, 0.0407, 0.4834], ["O", 0.8388, 0.7751, 0.4399], ["O", 0.8455, 0.7763, 0.5779], ["O", 0.9043, 0.8692, 0.6512], ["Ge", 0.1019, 0.9074, 0.9435], ["O", 0.8186, 0.0178, 0.5734], ["O", 0.7528, 0.5301, 0.9559], ["O", 0.4447, 0.8593, 0.9589], ["Ge", 0.3504, 0.8112, 0.9228], ["O", 0.7545, 0.9647, 0.8303], ["O", 0.3838, 0.6477, 0.4534], ["O", 0.6282, 0.6466, 0.4348], ["Ge", 0.59, 0.682, 0.6602], ["O", 0.9289, 0.3867, 0.9104], ["O", 0.8729, 0.946, 0.8919], ["O", 0.822, 0.7392, 0.9057], ["Ge", 0.3683, 0.8424, 0.6392], ["Si", 0.573, 0.7495, 0.8268], ["Si", 0.6159, 0.2118, 0.9452], ["O", 0.9337, 0.3156, 0.657], ["O", 0.6757, 0.9926, 0.755], ["Si", 0.2903, 0.4179, 0.9084], ["O", 0.5958, 0.5435, 0.7415], ["O", 0.3206, 0.8606, 0.8767], ["Si", 0.8607, 0.2001, 0.6478], ["Si", 0.6313, 0.9759, 0.8522], ["O", 0.9293, 0.6269, 0.6374], ["O", 0.5956, 0.5619, 0.9006], ["O", 0.3721, 0.4418, 0.6251], ["O", 0.2208, 0.1788, 0.5437], ["O", 0.2709, 0.3345, 0.4444], ["O", 0.6616, 0.7588, 0.945], ["O", 0.3789, 0.3405, 0.5204], ["Ge", 0.0637, 0.6012, 0.6589], ["Ge", 0.7622, 0.879, 0.9207], ["Si", 0.5273, 0.4237, 0.7368], ["O", 0.6209, 0.397, 0.5243], ["O", 0.7413, 0.2936, 0.4593], ["O", 0.1011, 0.6197, 0.9813], ["Ge", 0.2017, 0.8458, 0.6859], ["O", 0.8281, 0.1593, 0.7848], ["Si", 0.8735, 0.2716, 0.9292], ["Ge", 0.2352, 0.3256, 0.5349], ["Ge", 0.162, 0.8657, 0.5785], ["O", 0.1151, 0.0072, 0.9801], ["O", 0.9747, 0.4605, 0.4519], ["O", 0.2088, 0.397, 0.577], ["O", 0.8101, 0.2191, 0.6057], ["O", 0.7956, 0.878, 0.5083], ["O", 0.3621, 0.0843, 0.863], ["O", 0.3309, 0.8138, 0.7999], ["O", 0.1193, 0.36, 0.506], ["O", 0.2161, 0.8101, 0.9439], ["O", 0.4214, 0.0401, 0.5554], ["O", 0.3927, 0.4803, 0.8841], ["Ge", 0.3567, 0.6686, 0.5017], ["O", 0.024, 0.7755, 0.4933], ["Ge", 0.1261, 0.2197, 0.7605], ["O", 0.5114, 0.4447, 0.4577], ["O", 0.4121, 0.6919, 0.7426], ["O", 0.1314, 0.0723, 0.774], ["O", 0.2481, 0.8467, 0.4417], ["O", 0.4706, 0.9501, 0.6284], ["O", 0.9021, 0.2867, 0.9732], ["O", 0.5533, 0.6296, 0.9979], ["Ge", 0.3344, 0.3622, 0.795], ["O", 0.6159, 0.8829, 0.5634], ["O", 0.646, 0.9431, 0.8961], ["O", 0.0669, 0.2451, 0.7168], ["O", 0.6195, 0.3209, 0.7284], ["O", 0.6919, 0.7276, 0.8483], ["Ge", 0.3795, 0.1499, 0.9072], ["O", 0.4508, 0.717, 0.6452], ["O", 0.5933, 0.532, 0.6529], ["O", 0.5522, 0.2931, 0.6514], ["O", 0.3898, 0.4215, 0.0123], ["O", 0.3041, 0.0608, 0.938], ["O", 0.2324, 0.8383, 0.7343], ["O", 0.7022, 0.7415, 0.6351], ["O", 0.5945, 0.7313, 0.7824], ["O", 0.1777, 0.4271, 0.8808], ["O", 0.7353, 0.2511, 0.9245], ["O", 0.2112, 0.6456, 0.51], ["O", 0.8479, 0.3228, 0.8423], ["Ge", 0.9214, 0.2209, 0.8168], ["O", 0.5278, 0.1535, 0.9153], ["O", 0.4879, 0.9117, 0.4412], ["O", 0.0033, 0.5716, 0.5251], ["Si", 0.233, 0.4302, 0.6201], ["Ge", 0.4859, 0.4372, 0.5068], ["Si", 0.9667, 0.0436, 0.8882], ["O", 0.7945, 0.9467, 0.9629], ["O", 0.1812, 0.3341, 0.6498], ["O", 0.5907, 0.1073, 0.8425], ["O", 0.81, 0.5568, 0.8742], ["O", 0.0097, 0.5084, 0.8372], ["O", 0.5479, 0.3204, 0.9635], ["O", 0.8709, 0.3807, 0.5191], ["Ge", 0.9068, 0.4439, 0.8664], ["O", 0.2581, 0.48, 0.9471], ["O", 0.1417, 0.2332, 0.9718], ["O", 0.7569, 0.181, 0.6782], ["O", 0.9924, 0.818, 0.9598], ["O", 0.2935, 0.8193, 0.5967], ["Ge", 0.1601, 0.5213, 0.8434], ["O", 0.64, 0.123, 0.9799], ["O", 0.9373, 0.1632, 0.9084], ["Ge", 0.062, 0.3464, 0.6798], ["O", 0.1684, 0.5532, 0.6272], ["Ge", 0.7395, 0.3171, 0.5078], ["O", 0.2642, 0.2746, 0.762], ["Ge", 0.2925, 0.0542, 0.5314], ["Ge", 0.0465, 0.9843, 0.8021], ["Si", 0.7445, 0.1372, 0.5759], ["O", 0.3906, 0.8146, 0.5079], ["Ge", 0.8468, 0.7115, 0.8506], ["O", 0.1895, 0.9463, 0.5385], ["Ge", 0.6179, 0.2247, 0.6898], ["O", 0.5404, 0.8858, 0.8332], ["O", 0.1287, 0.634, 0.4258], ["Si", 0.0057, 0.9652, 0.6476], ["O", 0.6152, 0.1164, 0.4277], ["O", 0.0992, 0.9578, 0.682], ["Ge", 0.2432, 0.8027, 0.8391], ["O", 0.0875, 0.7435, 0.5643], ["O", 0.4527, 0.1154, 0.7802], ["O", 0.9626, 0.9761, 0.4562], ["O", 0.0419, 0.2832, 0.7966], ["O", 0.4607, 0.4109, 0.776]]}, "structure_after_r2scan": {"lattice_angstrom": [[11.592, 0.0, 0.0], [0.0, 11.592, 0.0], [0.0, 0.0, 35.56]], "sites_fractional": [["Ge", 0.0199, 0.0237, 0.4146], ["Ge", 0.2284, 0.2347, 0.4214], ["Ge", 0.0266, 0.5248, 0.4106], ["Ge", 0.2168, 0.7433, 0.4059], ["Ge", 0.5254, 0.0071, 0.4042], ["Ge", 0.6931, 0.2378, 0.4144], ["Ge", 0.4918, 0.5751, 0.4296], ["Ge", 0.7248, 0.7302, 0.4071], ["Ge", 0.1312, 0.3717, 0.3731], ["Sn", 0.3631, 0.1264, 0.3713], ["Ge", 0.1083, 0.8802, 0.3665], ["Sn", 0.3785, 0.6266, 0.3678], ["Ge", 0.5985, 0.384, 0.3702], ["Sn", 0.8666, 0.1389, 0.3736], ["Ge", 0.6352, 0.8764, 0.3645], ["Sn", 0.8676, 0.6109, 0.3663], ["Ge", 0.0035, 0.2589, 0.3289], ["Ge", 0.242, 0.9939, 0.3268], ["Ge", 0.995, 0.7512, 0.3263], ["Ge", 0.2457, 0.4907, 0.3279], ["Ge", 0.4979, 0.251, 0.3274], ["Ge", 0.7553, 0.0028, 0.3263], ["Ge", 0.5067, 0.7572, 0.3255], ["Ge", 0.7357, 0.4813, 0.326], ["Ge", 0.125, 0.125, 0.2866], ["Ge", 0.375, 0.375, 0.2866], ["Ge", 0.125, 0.625, 0.2866], ["Ge", 0.375, 0.875, 0.2866], ["Ge", 0.625, 0.125, 0.2866], ["Ge", 0.875, 0.375, 0.2866], ["Ge", 0.625, 0.625, 0.2866], ["Ge", 0.875, 0.875, 0.2866], ["Ge", 0.0041, 0.9959, 0.2472], ["Ge", 0.2459, 0.2541, 0.2472], ["Ge", 0.0041, 0.4959, 0.2472], ["Ge", 0.2459, 0.7541, 0.2472], ["Ge", 0.5041, 0.9959, 0.2472], ["Ge", 0.7459, 0.2541, 0.2472], ["Ge", 0.5041, 0.4959, 0.2472], ["Ge", 0.7459, 0.7541, 0.2472], ["Ge", 0.125, 0.375, 0.2051], ["Sn", 0.375, 0.125, 0.2051], ["Ge", 0.125, 0.875, 0.2051], ["Sn", 0.375, 0.625, 0.2051], ["Ge", 0.625, 0.375, 0.2051], ["Sn", 0.875, 0.125, 0.2051], ["Ge", 0.625, 0.875, 0.2051], ["Sn", 0.875, 0.625, 0.2051], ["Ge", 0.0041, 0.2541, 0.163], ["Ge", 0.2459, 0.9959, 0.163], ["Ge", 0.0041, 0.7541, 0.163], ["Ge", 0.2459, 0.4959, 0.163], ["Ge", 0.5041, 0.2541, 0.163], ["Ge", 0.7459, 0.9959, 0.163], ["Ge", 0.5041, 0.7541, 0.163], ["Ge", 0.7459, 0.4959, 0.163], ["Ge", 0.125, 0.125, 0.1236], ["Ge", 0.375, 0.375, 0.1236], ["Ge", 0.125, 0.625, 0.1236], ["Ge", 0.375, 0.875, 0.1236], ["Ge", 0.625, 0.125, 0.1236], ["Ge", 0.875, 0.375, 0.1236], ["Ge", 0.625, 0.625, 0.1236], ["Ge", 0.875, 0.875, 0.1236], ["Ge", 0.022, 0.9738, 0.0847], ["Ge", 0.2403, 0.2617, 0.0826], ["Ge", 0.9915, 0.5079, 0.0836], ["Ge", 0.2638, 0.7356, 0.0835], ["Ge", 0.4934, 0.0001, 0.0817], ["Ge", 0.764, 0.2428, 0.0839], ["Ge", 0.516, 0.4896, 0.087], ["Ge", 0.7416, 0.7612, 0.0838], ["Ge", 0.125, 0.4022, 0.0429], ["Sn", 0.3631, 0.1302, 0.0375], ["Ge", 0.1695, 0.8783, 0.0429], ["Sn", 0.3986, 0.5866, 0.0337], ["Ge", 0.6429, 0.3743, 0.0468], ["Sn", 0.9036, 0.111, 0.0424], ["Ge", 0.6238, 0.8877, 0.0407], ["Sn", 0.8707, 0.6459, 0.0384], ["Ge", 0.0277, 0.2583, 0.0043], ["Ge", 0.2289, 0.1011, 0.9794], ["Ge", 0.0428, 0.7444, 0.0034], ["Ge", 0.2216, 0.5263, 0.9917], ["Ge", 0.4866, 0.3029, 0.0096], ["Ge", 0.7397, 0.0202, 0.0008], ["Ge", 0.5583, 0.7811, 0.9821], ["Ge", 0.6991, 0.5411, 0.0036], ["Ge", 0.8425, 0.7379, 0.6197], ["O", 0.075, 0.957, 0.6041], ["Si", 0.4685, 0.5924, 0.8839], ["O", 0.4415, 0.8994, 0.7392], ["O", 0.1182, 0.7064, 0.6726], ["O", 0.1892, 0.6608, 0.8504], ["O", 0.9347, 0.0777, 0.6484], ["O", 0.4026, 0.6708, 0.9145], ["Ge", 0.8993, 0.8493, 0.4742], ["Si", 0.0727, 0.6856, 0.5229], ["O", 0.1162, 0.1304, 0.4302], ["Ge", 0.7826, 0.0063, 0.7834], ["Ge", 0.4686, 0.415, 0.6508], ["Ge", 0.4477, 0.1379, 0.8267], ["Ge", 0.9863, 0.4488, 0.4989], ["O", 0.5213, 0.0962, 0.7025], ["O", 0.9809, 0.0812, 0.8386], ["Ge", 0.5143, 0.9876, 0.5813], ["Ge", 0.5224, 0.0232, 0.7452], ["Si", 0.5426, 0.665, 0.7383], ["O", 0.1099, 0.8742, 0.8247], ["O", 0.6063, 0.1032, 0.5899], ["Si", 0.3456, 0.8043, 0.7514], ["O", 0.4758, 0.6545, 0.8426], ["O", 0.4453, 0.5735, 0.5257], ["O", 0.5949, 0.7248, 0.7009], ["O", 0.0492, 0.4803, 0.6853], ["O", 0.2379, 0.4688, 0.8038], ["Ge", 0.7212, 0.6181, 0.9181], ["O", 0.0828, 0.9773, 0.8992], ["O", 0.9172, 0.9374, 0.7753], ["O", 0.7275, 0.187, 0.532], ["Ge", 0.7495, 0.8795, 0.5515], ["Ge", 0.3673, 0.8934, 0.4664], ["O", 0.3247, 0.2819, 0.9158], ["O", 0.3955, 0.2797, 0.8301], ["O", 0.4189, 0.4221, 0.6977], ["O", 0.3401, 0.0355, 0.4799], ["O", 0.8394, 0.7827, 0.4351], ["O", 0.8252, 0.7642, 0.5716], ["O", 0.9038, 0.8546, 0.6433], ["Ge", 0.0978, 0.9012, 0.9422], ["O", 0.8046, 0.0076, 0.5703], ["O", 0.7507, 0.5274, 0.9559], ["O", 0.444, 0.8529, 0.9572], ["Ge", 0.3486, 0.8083, 0.9206], ["O", 0.7513, 0.9558, 0.8279], ["O", 0.3745, 0.6436, 0.4544], ["O", 0.6228, 0.6546, 0.4352], ["Ge", 0.5801, 0.669, 0.655], ["O", 0.9292, 0.3808, 0.9108], ["O", 0.8652, 0.945, 0.8898], ["O", 0.8152, 0.7362, 0.9028], ["Ge", 0.3609, 0.8337, 0.6345], ["Si", 0.5717, 0.7377, 0.8223], ["Si", 0.617, 0.2072, 0.9456], ["O", 0.9208, 0.3016, 0.6566], ["O", 0.6687, 0.9859, 0.753], ["Si", 0.2919, 0.4143, 0.908], ["O", 0.586, 0.5334, 0.7352], ["O", 0.3174, 0.8562, 0.8739], ["Si", 0.8489, 0.187, 0.6458], ["Si", 0.6269, 0.9643, 0.8493], ["O", 0.9242, 0.6157, 0.6307], ["O", 0.5955, 0.5637, 0.899], ["O", 0.3591, 0.4256, 0.6184], ["O", 0.2068, 0.177, 0.5298], ["O", 0.2826, 0.2963, 0.4611], ["O", 0.6634, 0.7568, 0.9455], ["O", 0.3889, 0.3425, 0.5222], ["Ge", 0.0609, 0.5876, 0.6501], ["Ge", 0.7573, 0.8756, 0.9192], ["Si", 0.5143, 0.4153, 0.7313], ["O", 0.626, 0.4026, 0.5229], ["O", 0.7404, 0.2917, 0.458], ["O", 0.1004, 0.6163, 0.9828], ["Ge", 0.1967, 0.833, 0.6807], ["O", 0.8167, 0.1547, 0.7843], ["Si", 0.8756, 0.2644, 0.9295], ["Ge", 0.2371, 0.3209, 0.5196], ["Ge", 0.1548, 0.8702, 0.5739], ["O", 0.1086, 0.0073, 0.9767], ["O", 0.9522, 0.4822, 0.4519], ["O", 0.2028, 0.3796, 0.5661], ["O", 0.8013, 0.2073, 0.6037], ["O", 0.7819, 0.8733, 0.5039], ["O", 0.3604, 0.0834, 0.8631], ["O", 0.3215, 0.8039, 0.7962], ["O", 0.1186, 0.3813, 0.4958], ["O", 0.215, 0.8069, 0.942], ["O", 0.3968, 0.0452, 0.5581], ["O", 0.3937, 0.4752, 0.8828], ["Ge", 0.3511, 0.6673, 0.5026], ["O", 0.0132, 0.768, 0.4917], ["Ge", 0.1212, 0.2134, 0.7567], ["O", 0.5105, 0.4486, 0.4566], ["O", 0.402, 0.681, 0.7389], ["O", 0.1251, 0.0666, 0.771], ["O", 0.2448, 0.8452, 0.4423], ["O", 0.4641, 0.9418, 0.6257], ["O", 0.9067, 0.2769, 0.9731], ["O", 0.5547, 0.6278, 0.9978], ["Ge", 0.3308, 0.3554, 0.7932], ["O", 0.5984, 0.8809, 0.5584], ["O", 0.6385, 0.9286, 0.8929], ["O", 0.0741, 0.2381, 0.7115], ["O", 0.6049, 0.3109, 0.7238], ["O", 0.6928, 0.7157, 0.8422], ["Ge", 0.3819, 0.1467, 0.9076], ["O", 0.4416, 0.7064, 0.6396], ["O", 0.5787, 0.519, 0.6476], ["O", 0.537, 0.2796, 0.6474], ["O", 0.389, 0.4188, 0.0103], ["O", 0.3051, 0.0569, 0.9377], ["O", 0.2266, 0.8293, 0.7293], ["O", 0.6976, 0.7276, 0.6325], ["O", 0.5867, 0.7184, 0.7777], ["O", 0.1805, 0.4187, 0.8796], ["O", 0.7374, 0.2444, 0.925], ["O", 0.2052, 0.6499, 0.5127], ["O", 0.8483, 0.315, 0.8424], ["Ge", 0.9163, 0.2155, 0.8145], ["O", 0.5307, 0.1474, 0.9151], ["O", 0.49, 0.8992, 0.4382], ["O", 0.9962, 0.5703, 0.5273], ["Si", 0.2212, 0.4124, 0.6092], ["Ge", 0.4897, 0.4404, 0.5057], ["Si", 0.9633, 0.0382, 0.887], ["O", 0.7923, 0.9502, 0.9599], ["O", 0.1651, 0.3177, 0.6391], ["O", 0.5869, 0.0966, 0.8404], ["O", 0.8106, 0.5506, 0.8744], ["O", 0.0094, 0.4996, 0.8374], ["O", 0.5485, 0.3159, 0.9632], ["O", 0.8727, 0.3707, 0.5184], ["Ge", 0.9061, 0.4365, 0.8667], ["O", 0.2556, 0.4805, 0.9455], ["O", 0.1484, 0.2307, 0.9738], ["O", 0.7425, 0.1679, 0.6753], ["O", 0.9904, 0.8116, 0.9599], ["O", 0.2825, 0.8151, 0.5928], ["Ge", 0.1595, 0.5145, 0.8429], ["O", 0.6396, 0.1197, 0.9807], ["O", 0.9396, 0.1584, 0.9073], ["Ge", 0.0575, 0.334, 0.6732], ["O", 0.1572, 0.5363, 0.6166], ["Ge", 0.7384, 0.3149, 0.5063], ["O", 0.2597, 0.2646, 0.7615], ["Ge", 0.2858, 0.0531, 0.5252], ["Ge", 0.041, 0.98, 0.7998], ["Si", 0.7342, 0.1293, 0.5731], ["O", 0.391, 0.8123, 0.5076], ["Ge", 0.8463, 0.7025, 0.8488], ["O", 0.1835, 0.9438, 0.5328], ["Ge", 0.6036, 0.2131, 0.6858], ["O", 0.5389, 0.8741, 0.8289], ["O", 0.1211, 0.638, 0.4249], ["Si", 0.9995, 0.9565, 0.6425], ["O", 0.6137, 0.1121, 0.4271], ["O", 0.0921, 0.9421, 0.677], ["Ge", 0.2387, 0.7972, 0.8367], ["O", 0.071, 0.7505, 0.5636], ["O", 0.4434, 0.1, 0.7793], ["O", 0.9615, 0.9772, 0.4581], ["O", 0.0319, 0.2777, 0.7914], ["O", 0.4506, 0.4081, 0.7712]]}, "definitions": "The barrier for holes is the channel's valence edge less the insulator's, and that for electrons is the insulator's conduction edge less the channel's. By our own rule, the glass's valence edge passes over one filled level for every 20 anions, which in oxides usually puts it 0.2 to 0.7 eV under the highest, and with nitrogen can put it further. Its conduction edge passes over up to as many empty levels that are spread over fewer than ten atoms.", "notes_on_the_results": {"caveats": ["The channel has next to no gap in this calculation, and any that the real one has would lower the barrier for electrons."]}, "run_times": ["r²SCAN and HSE06 on the channel's crystal in our DFT code (8 atoms): 55 s on 16 vCPUs (Intel Xeon).", "melt, quench and vibrations of the glass with PET-MAD, 6 runs (111 atoms): 1,515 to 1,641 s each on 4 vCPUs (AMD EPYC).", "r²SCAN relaxation of the glass in our DFT code, 6 runs (111 atoms): 100 to 684 s each on 16 vCPUs (AMD EPYC).", "levels of the glass in our DFT code, once with HSE06 and twice with dielectric-dependent PBE0, 6 runs (111 atoms): 326 to 715 s each on 16 vCPUs (AMD EPYC, Intel Xeon).", "melt and quench of the insulator on the channel with PET-MAD, 10 runs (254 atoms): 689 to 1,844 s each on 16 vCPUs (AMD EPYC, Intel Xeon).", "r²SCAN relaxation of the stack in our DFT code, 10 runs (254 atoms): 304 to 1,324 s each on 16 vCPUs (AMD EPYC, Intel Xeon)."]}